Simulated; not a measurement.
{"formula": "LaMgCo", "space_group": "Cmcm", "property": "magnetocrystalline anisotropy and orbital moments", "method": {"name": "r²SCAN with spin–orbit coupling, in the projected form, by second variation, summed by tetrahedra", "program": "dft", "known_error": "On 20 ferromagnetic metals in our tests, given their measured structures and orders, it had the measured easy direction for 16 and the anisotropy constant within a factor of two for 10, but another order can reverse its sign. r²SCAN has no unique form for spins that can tilt. On 60 random magnets with small cells, in the DFT code but with smearing, older PAW data and coarser k-meshes, the spin–orbit part in its multicollinear form, which we trust less, differed from the projected form's by a median of 21%, and had the other sign for 6. In the projected form, second variation came within 10% of self-consistent runs for 56 of the 58 of those that had both."}, "notes": ["The anisotropy is for 0 K, and includes the dipolar energy. We haven't tested the orbital moments against measurements.", "The remaining notes are on the crystal's structure and ground state.", "r²SCAN puts the magnetic metals Cr, Fe and Co too low in energy beside many of their compounds, so one that has been made can seem unstable, most of all where that element is among its competing phases.", "r²SCAN can give a metal moments that are too large, or that the real one lacks, and can choose the wrong order."], "structure": {"cell": {"a": 4.186, "b": 17.817, "c": 3.924}, "sites": [["La", "4c", 0, 0.0928, 0.25], ["Mg", "4c", 0, 0.2942, 0.25], ["Co", "4c", 0, 0.4686, 0.25]], "relaxed_in": "r²SCAN", "starting_structure": "a calculated one from the Alexandria database"}, "values": {"anisotropy_constant_MJ_per_m3": 0.25, "anisotropy_energy_meV_per_magnetic_atom": 0.12, "easy_axis": "[1 −0.02 0]", "hard_axis": "[0.44 1 0]", "direction_is_clear_of_the_k_point_error": true, "orbital_moments_μB": {"spins along [1 −0.02 0]": {"Co": 0.066}, "spins along c": {"Co": 0.064}}}, "ground_state": {"method": "r²SCAN", "program": "dft", "energy_above_hull_meV_per_atom": 77, "magnetic_order": "antiferromagnetic"}, "notes_on_the_results": {"notes": ["In the calculated order, spins are parallel out to 3.92 Å, and opposed in all of the Co–Co pairs at 4.19 Å and in all at 4.76 Å. The real crystal's pattern can be another.", "Spin–orbit coupling is added to the collinear state by second variation. In r²SCAN the spin moments within atomic spheres are Mg ±0.04, Co ±1.57 μB.", "The easiest direction is [1 −0.02 0]. Spins along c cost 0.116 meV per magnetic atom more, and along [0.44 1 0], the hardest, 0.273. The barrier between the first two is K = 0.255 MJ/m³, to within about 0.010 from the k-points and how they are summed. The order has less symmetry than the crystal, and this is for the domain whose spins are reversed by the shortest step along [1 −1 0] and kept by that along [110].", "In meV per magnetic atom, the energy along c less that along [1 −0.02 0] is made of +0.148 from spin–orbit coupling in second variation with smearing, −0.002 from removing the smearing and −0.030 from the dipolar fields between the atoms (without a sample's shape). Half the change in each element's spin–orbit energy is La +0.082, Mg +0.000, Co +0.062. That splits what two elements cause together equally between them, and would add up to the first part if second order were exact.", "Orbital moments are means over a site's atoms, projected on orthogonalised (Löwdin) atomic orbitals, in second variation, and positive where parallel to the atom's spin.", "The dipolar part is summed over the spin density of the run without spin–orbit coupling. It leaves out each atom's field on itself, taking an atom to be all the points that lie nearest to it. With touching spheres as the atoms, it would be −0.035 meV per magnetic atom, in place of −0.030.", "In its projected form, r²SCAN sees the spin density only along the direction that is being tested, so a tilt of the spins away from that direction has no exchange field.", "The finest k-mesh has 1,200 points. The directions' energies are summed on it by tetrahedra, which have no smearing but converge more slowly with the k-mesh. The density, the spin and orbital moments and the elements' shares have a Gaussian smearing of 0.1 eV. The PAW data and the cutoff, of 561 eV, are the defaults of the DFT code."]}, "run_times": {"this_property": ["r²SCAN single point (12 atoms, 150 k-points, spin-polarised): 43 s on 8 vCPUs (Intel Xeon).", "NumPy and SciPy, dipolar sum over the spin density: 6 s on 8 vCPUs (Intel Xeon).", "r²SCAN single point with force-theorem magnetic anisotropy, continued from the converged state (12 atoms, 150 k-points, 1,200-point k-mesh for the non-self-consistent bands, spin-polarised): 12 min on 8 vCPUs (Intel Xeon).", "Together these used 1.7 vCPU-hours."]}}